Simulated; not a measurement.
{"formula": "ScTiCu4ZnGa", "space_group": "P4/mmm", "property": "Bader charges", "method": {"name": "r²SCAN, with Bader's analysis of the density", "program": "our DFT code", "known_error": "In our tests on over 100 crystals, our DFT code's and VASP's mean charges of an element differed by 0.01 e in the median, and by about 0.3 e at most, in perchlorates, where our DFT code's match a calculation with all the electrons."}, "notes": ["A Bader charge is not an oxidation state: in a salt it's usually smaller, and in an alloy it also counts how the atoms share the space.", "Our own script averages the atoms' charges, and gives any maximum of the density on a bond between two like atoms of a non-metal or metalloid to those atoms.", "Electrons between the atoms, as in an electride, count as an atom's unless the density has a maximum there."], "structure": {"cell": {"a": 4.278, "c": 6.005}, "sites": [["Sc", "1a", 0, 0, 0], ["Ti", "1d", 0.5, 0.5, 0.5], ["Cu", "4i", 0, 0.5, 0.2653], ["Zn", "1b", 0, 0, 0.5], ["Ga", "1c", 0.5, 0.5, 0]], "relaxed_in": "r²SCAN", "starting_structure": "a calculated one from the Open Quantum Materials Database"}, "values": {"mean_charges_e": {"Sc": 1.51, "Ti": 1.36, "Cu": -0.63, "Zn": -0.08, "Ga": -0.29}, "mean_basin_volumes_Å3": {"Sc": 10.3, "Ti": 10.1, "Cu": 14.9, "Zn": 13.4, "Ga": 16.4}}, "ground_state": {"method": "r²SCAN", "program": "our DFT code", "energy_above_hull_meV_per_atom": 14, "magnetic_order": "none"}, "run_times": {"this_property": ["Our DFT code, r²SCAN single point with Bader charges (8 atoms, 768 k-points): 23 s on 4 vCPUs (AMD EPYC)."]}}